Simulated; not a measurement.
{"formula": "CaWO4", "space_group": "I4_1/a", "property": "lattice thermal conductivity", "of": {"temperature_K": 600}, "method": {"name": "the phonons' Boltzmann equation with three-phonon, four-phonon and isotope scattering, and wave-like tunnelling between branches, on forces from r²SCAN", "program": "The DFT code, phono3py 4.13 and FourPhonon 1.3, with our own scripts for the force constants", "known_error": "In our test of r²SCAN near 300 K on 7 crystals with such strongly damped phonons, it was typically a factor of 1.4 from the measured value, and mostly too low."}, "notes": ["The conductivity is a mean over directions, for the perfect lattice as it is at 0 K, whether or not that survives to this temperature.", "The force constants were fitted to the forces in 118 randomly displaced supercells, with Born charges found by perturbation theory with r²SCAN.", "The strongest bonds set the cubic forces' share, which says little of a loosely held atom.", "The carriers' medians are weighted by the heat that each mode carries, and that of the free path needn't be the product of the other two. These medians follow whichever modes still carry the heat, so more scattering can raise them.", "Branches are counted from the lowest at each wavevector.", "The phonons' mesh has 810 wavevectors, and a listed mode's share of the heat is that of all its equivalent wavevectors together. The modes nearest Γ also stand for the longer waves that the mesh misses, so their shares, and those of the lowest frequencies, depend on the mesh.", "Tunnelling between branches is in the conductivity, and is left out of the shares of the heat and of the medians. Tunnelling isn't calculated again for any figure in grains, with one isotope or without four-phonon scattering.", "The grains' walls are taken to scatter every phonon.", "Wavevectors q are in the reciprocal axes of the conventional cell.", "The values leave out spin–orbit coupling.", "The remaining notes are on the crystal's structure and ground state.", "In a wide-gap oxide of Ti, V, Nb, Ta, Mo or W, the gap in r²SCAN is typically 0 to 15% below the measured edge of absorption, by our tests."], "caution": "Some of these results are doubtful; see the notes after them.", "structure": {"origin_choice": 2, "cell": {"a": 5.243, "c": 11.341}, "sites": [["Ca", "4a", 0, 0.25, 0.125], ["W", "4b", 0, 0.25, 0.625], ["O", "16f", 0.1535, 0.0087, 0.711]], "relaxed_in": "r²SCAN", "starting_structure": "a calculated one from the Materials Project"}, "values": {"conductivity_W_per_m_K": 1.7, "conductivity_by_axis_W_per_m_K": {"a": 1.7, "b": 1.7, "c": 1.7}, "isotopically_pure_conductivity_W_per_m_K": 1.7, "conductivity_in_100_nm_grains_W_per_m_K": 1.6, "lattice_thermal_diffusivity_mm2_per_s": 0.59, "isochoric_heat_capacity_MJ_per_m3_K": 2.91, "heat_carriers": {"median_free_path_nm": 4.9, "median_speed_km_per_s": 2.3, "median_lifetime_ps": 2.1, "percent_of_heat_capacity_that_carries_half_the_heat": 1.5}, "frequency_below_which_heat_is_carried_cm-1": {"50%": 60, "90%": 331}, "percent_of_heat_by_frequency_cm-1": {"0 to 100": 69, "100 to 200": 8, "200 to 300": 10, "300 to 400": 7, "400 to 500": 1, "500 to 600": 0, "600 to 700": 0, "700 to 800": 1, "over 800": 4}, "percent_of_heat_by_branch": {"1": 18, "2": 25, "3": 22, "4": 4, "5": 2, "6": 2, "7 to 36": 27}, "modes_that_carry_the_most_heat": [{"branch": 3, "at": "q = (1/9, 0, 0)", "equivalent_wavevectors": 4, "frequency_cm-1": 35, "speed_km_per_s": 5.0, "lifetime_ps": 8.5, "percent_of_heat": 4.6}, {"branch": 3, "at": "q = (1/9, 0, 1/5)", "equivalent_wavevectors": 8, "frequency_cm-1": 41, "speed_km_per_s": 4.3, "lifetime_ps": 5.0, "percent_of_heat": 3.2}, {"branch": 2, "at": "q = (1/9, 0, 0)", "equivalent_wavevectors": 4, "frequency_cm-1": 17, "speed_km_per_s": 3.4, "lifetime_ps": 11, "percent_of_heat": 2.8}, {"branch": 3, "at": "q = (0, 0, 1/5)", "equivalent_wavevectors": 2, "frequency_cm-1": 27, "speed_km_per_s": 4.3, "lifetime_ps": 17, "percent_of_heat": 2.7}, {"branch": 2, "at": "q = (1/9, 1/9, 0)", "equivalent_wavevectors": 4, "frequency_cm-1": 25, "speed_km_per_s": 3.5, "lifetime_ps": 12, "percent_of_heat": 2.7}, {"branch": 2, "at": "q = (1/9, 0, 1/5)", "equivalent_wavevectors": 8, "frequency_cm-1": 26, "speed_km_per_s": 2.8, "lifetime_ps": 10, "percent_of_heat": 2.7}, {"branch": 1, "at": "q = (1/9, 0, 1/5)", "equivalent_wavevectors": 8, "frequency_cm-1": 21, "speed_km_per_s": 2.6, "lifetime_ps": 7.8, "percent_of_heat": 1.8}, {"branch": 2, "at": "q = (1/9, 1/9, 1/5)", "equivalent_wavevectors": 8, "frequency_cm-1": 32, "speed_km_per_s": 2.8, "lifetime_ps": 6.9, "percent_of_heat": 1.7}], "heat_capacity_weighted_anharmonic_linewidth_percent_of_frequency": 5.5, "cubic_forces_at_classical_thermal_displacements_percent_of_harmonic": 20, "four_phonon_percent_of_heat_carrying_phonons_scattering": 10, "tunnelling_percent_of_conductivity": 29}, "ground_state": {"method": "r²SCAN", "program": "dft", "energy_above_hull_meV_per_atom": 0, "magnetic_order": "none"}, "notes_on_the_results": {"notes": ["The conductivity would be 9% higher without four-phonon scattering, and 1% lower in the relaxation-time approximation.", "Our own correction for the longest sound waves, which phono3py's mesh samples poorly, gives 8% of the conductivity.", "At 600 K its phonons are strongly damped. Heat then also shifts their frequencies, which is left out, and can change the value by a third or more.", "A separate calculation of its harmonic spectrum, by frozen waves, found no imaginary mode at its own wavevectors.", "The remaining notes are on the crystal's structure and ground state.", "The crystal's relaxation began in space group C2/c with 12 atoms in the primitive cell, and ended within 0.03 Å of the higher symmetry of space group I4_1/a.", "An estimate puts this formula's other structure higher. It rests on a stored DFT result in the DFT code's r²SCAN+rVV10, shifted by a fit to the scale of the DFT code's r²SCAN. Only the shift depends on a structure that a learned potential relaxed."]}, "run_times": {"this_property": ["Drawing of randomly displaced supercells: 2 s on 4 vCPUs (Intel Xeon).", "r²SCAN single point, 98 runs: from 11 s (36 atoms, 4 k-points) to 41 s (60 atoms, 4 k-points) on 4 vCPUs, summing to 40 min.", "r²SCAN single point, 24 runs: from 10 s to 31 s (both of those: 60 atoms, 6 k-points) on 16 vCPUs, summing to 7.1 min.", "r²SCAN DFPT permittivity and Born charges with their ground state (12 atoms, 75 k-points): 25 s on 16 vCPUs (AMD EPYC).", "phono3py and FourPhonon, phonon Boltzmann transport with three-phonon scattering and randomly sampled four-phonon processes, after a fit of force constants to given forces (12 atoms, 810 three-phonon q-points): 2.9 min on 16 vCPUs (Intel Xeon).", "Together these used 5.4 vCPU-hours."]}}